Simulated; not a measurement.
{"formula": "LiPrO2", "space_group": "P2_1/c", "property": "point defect", "of": {"defect": "O vacancy", "site": ["O", "4e", 0.0733, 0.6305, 0.7961]}, "method": {"name": "HSE06 supercell at one k-point, with the atoms held where r²SCAN left them after a search in PBEsol, and corrected for its size", "program": "VASP 6.6.1, with our DFT code for the band gap and the permittivities, and pydefect 0.10.1 for the correction", "known_error": "Seven anion vacancies' levels were 0.5 eV from measured ones on average."}, "notes": ["The remaining notes are on the crystal's structure and ground state.", "Pr is calculated as trivalent, with its 4f electrons held in the core, so their moment and levels are left out. Its PAW file is pslibrary's, regenerated with an added f projector that was set by agreement with VASP.", "Pr's filled 4f level can really lie above the anions' bands, and narrow the gap greatly.", "The gap in r²SCAN is usually too narrow, unless a real 4f level lies inside it."], "caution": "Some of these results are doubtful; see the notes after them.", "values": {"host_band_gap_eV": 4.96, "stable_charges": [2, 1, 0, -1], "transition_levels": [{"charges": "+2/+1", "above_valence_band_eV": 2.91, "below_conduction_band_eV": 2.05}, {"charges": "+1/0", "above_valence_band_eV": 3.73, "below_conduction_band_eV": 1.23}, {"charges": "0/-1", "above_valence_band_eV": 4.63, "below_conduction_band_eV": 0.33}]}, "structure": {"cell": {"a": 5.813, "b": 6.146, "c": 5.827, "beta": 102.26}, "sites": [["Li", "4e", 0.1638, 0.1418, 0.1888], ["Pr", "4e", 0.2989, 0.57, 0.1984], ["O", "4e", 0.0733, 0.6305, 0.7961], ["O", "4e", 0.4084, 0.2386, 0.9838]], "relaxed_in": "r²SCAN", "starting_structure": "a calculated one from the Materials Project"}, "ground_state": {"method": "r²SCAN", "program": "our DFT code", "energy_above_hull_meV_per_atom": 0, "magnetic_order_without_4f_moments": "none"}, "notes_on_the_results": {"notes": ["Charges from +2 to −2 were calculated, in a supercell of 64 atoms whose images lie 9.5 Å apart. There, at one mean-value k-point, away from Γ, VASP relaxed 14 defect structures with PBEsol, and then, with r²SCAN, the best at each charge that the defect held. A relaxation stops, often at its first step in the second functional, once it is predicted to gain under 4 meV more in the first or 8 meV in the second, and that gain is counted. One that runs out of steps may have up to 50 meV left. The size correction (after Kumagai and Oba) uses a static permittivity of 15.1 to 19.5 by axis. Of two sites it is on the one that is lowest at a charge of +2, by 0.01 eV in PBEsol. Its other charges were started only there, and on another site its levels may differ.", "VASP then ran HSE06 on five of the defect's structures and on the perfect cell, with the atoms held. Those are the states that were stable in r²SCAN or might become so, and the hybrid hasn't tested any other charge. The valence-band top is the perfect cell's highest level, moved by r²SCAN's step from its k-point to the true top, and the gap of 5.0 eV is HSE06's by our DFT code. The 4f electrons of Pr are held in the core, so any band edge, level or trapping that they would bring is left out.", "As the Fermi level rises through the gap, the defect's charge goes from +2 to +1, then 0, then −1. (+2/+1) lies 2.91 eV above the valence-band top and 2.05 eV below the conduction-band bottom. (+1/0) lies 3.73 eV above the valence-band top and 1.23 eV below the conduction-band bottom. (0/−1) lies 4.63 eV above the valence-band top and 0.33 eV below the conduction-band bottom.", "Counting from the valence-band top, the study from r²SCAN's energies, in the same gap, has (+2/+1) at 2.84 eV; (+1/0) at 3.81 eV; (0/−1) at 4.61 eV.", "At a charge of +2, its 2 nearest Li (at first 1.90 to 1.98 Å away) move by 0.3 to 0.6 Å outwards. At a charge of +1, with one unpaired electron and 60% of the atoms' spin on three Pr and one Li, its 2 nearest Li (at first 1.90 to 1.98 Å away) move by 0.1 to 0.4 Å outwards. At a charge of 0, its 2 nearest Li (at first 1.90 to 1.98 Å away) move about 0.1 Å outwards. At a charge of −1, with one unpaired electron and 39% of the atoms' spin on one Pr, its 2 nearest Li (at first 1.90 to 1.98 Å away) move about 0.1 Å outwards.", "In the study in r²SCAN, the last electron at a charge of −1 is bound hardly more deeply, if at all, than one that traps itself in the perfect crystal, which gains perhaps 0.24 eV with its self-interaction avoided. So it may belong or pass to the host, and that charge may not be stable. HSE06 often makes so wide a gap too narrow, by a few tenths of an eV or, in the widest, by over 2 eV, so levels may lie further from one edge or both than is given, and one just inside the true gap may be missed.", "The remaining notes are on the crystal's structure and ground state.", "Learned potentials relaxed some other structures of this formula and put them higher, and DFT didn't calculate them, so one may still be lower."]}, "run_times": {"this_property": ["Our DFT code, r²SCAN single point (16 atoms, 48 k-points): 10 s on 4 vCPUs (AMD EPYC).", "Our DFT code, HSE06 single point with band energies (16 atoms, 30 k-points, bands at 3 k-points): 73 s on 16 vCPUs (AMD EPYC).", "Our DFT code, r²SCAN single point with band energies (16 atoms, 90 k-points, bands at 4 k-points): 12 s on 4 vCPUs (AMD EPYC).", "Our DFT code, r²SCAN DFPT Γ-point phonons, permittivity and Born charges with their ground state (16 atoms, 48 k-points, 4×4×4 k-mesh for the field's response in a reduced basis, 128-point k-mesh for the sum of the electric susceptibility): 4.5 min on 16 vCPUs (AMD EPYC).", "pydefect, finite-size charge corrections, 18 runs: 1 to 4 s each on 4 vCPUs, summing to 50 s.", "Its runs, timed or not, include those on the perfect crystal, and the semilocal search for the defect's structures."]}}